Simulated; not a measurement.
{"formula": "Ba3TeSe2", "space_group": "Immm", "property": "Bader charges", "method": {"name": "r²SCAN+rVV10, with Bader's analysis of the density", "program": "our DFT code", "known_error": "In our tests on over 100 crystals, our DFT code's and VASP's mean charges of an element differed by 0.01 e in the median, and by about 0.3 e at most, in perchlorates, where our DFT code's match a calculation with all the electrons."}, "notes": ["A Bader charge is not an oxidation state: in a salt it's usually smaller, and in an alloy it also counts how the atoms share the space.", "Our own script averages the atoms' charges, and gives any maximum of the density on a bond between two like atoms of a non-metal or metalloid to those atoms.", "The values leave out spin–orbit coupling.", "The remaining notes are on the crystal's structure and ground state.", "The gap in r²SCAN+rVV10 is typically 20 to 30% too narrow, by our tests.", "With spin–orbit coupling a gap in r²SCAN+rVV10 is usually too narrow, so it needn't be nearer the real one than the gap without."], "caution": "The crystal's structure or ground state is in some doubt; see the notes after the results.", "values": {"mean_charges_e": {"Ba": 1.43, "Te": -1.39, "Se": -1.45}, "mean_basin_volumes_Å3": {"Ba": 29.0, "Te": 53.3, "Se": 45.1}}, "structure": {"cell": {"a": 4.757, "b": 6.769, "c": 14.317}, "sites": [["Ba", "2a", 0, 0, 0], ["Ba", "4i", 0, 0, 0.3236], ["Te", "2d", 0.5, 0, 0.5], ["Se", "4j", 0.5, 0, 0.1652]], "relaxed_in": "r²SCAN+rVV10", "starting_structure": "a calculated one from the Alexandria database"}, "ground_state": {"method": "r²SCAN+rVV10", "program": "our DFT code", "energy_above_hull_meV_per_atom": 18, "magnetic_order": "none"}, "notes_on_the_results": {"notes": ["The remaining notes are on the crystal's structure and ground state.", "Another structure of this formula, one from OQMD in space group P-3m1, lies 7 meV per atom below the crystal."]}, "run_times": {"this_property": ["Our DFT code, r²SCAN+rVV10 single point with Bader charges (6 atoms, 160 k-points): 16 s on 4 vCPUs (AMD EPYC)."]}}